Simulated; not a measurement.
{"formula": "K2P2O5F2", "space_group": "C2/c", "property": "band gap under pressure", "method": {"name": "r²SCAN, from cells of slightly less and more volume with the shape and atoms relaxed, at 0 K", "program": "dft", "known_error": "In our tests of r²SCAN on nine mostly stiff crystals without moments, the gap's dE/d ln V was on average 1.0 eV from the measured one and its dE/dP 7 meV per GPa, though a soft crystal's error per GPa can be many times that."}, "notes": ["The remaining notes are on the crystal's structure and ground state.", "The gap in r²SCAN is typically 20 to 30% too narrow, by our tests."], "values": {"gap_slope_with_pressure_meV_per_GPa": 136, "gap_slope_with_log_volume_eV": -2.39, "least_direct_gap_slope_with_log_volume_eV": -2.93, "hydrostatic_bulk_modulus_GPa": 17.5}, "structure": {"cell": {"a": 12.594, "b": 7.552, "c": 7.229, "beta": 91.77}, "sites": [["K", "8f", 0.1406, 0.1357, 0.3666], ["P", "8f", 0.098, 0.3026, 0.8596], ["O", "4e", 0, 0.604, 0.25], ["O", "8f", 0.0609, 0.2005, 0.0205], ["O", "8f", 0.1707, 0.2164, 0.7291], ["F", "8f", 0.1527, 0.4782, 0.9315]], "relaxed_in": "r²SCAN", "starting_structure": "a measured one from the Crystallography Open Database"}, "ground_state": {"method": "r²SCAN", "program": "dft", "energy_above_hull_meV_per_atom": 0, "band_gap_eV": 5.96, "magnetic_order": "none"}, "notes_on_the_results": {"notes": ["With 2% less and more volume (steps of 0.02 in ln V), and the shape and atoms relaxed, the pressure changes by +0.38 and −0.32 GPa, which is a bulk modulus of 17.5 GPa. Each 1% of volume changes a by 0.42%, b by 0.37% and c by 0.18%, and the angles too.", "The r²SCAN gap changes by +48 meV when squeezed and by −47 meV when stretched, so dE/d ln V is −2.39 eV and dE/dP is 136.1 meV per GPa.", "The least direct gap changes by +60 meV when squeezed and by −58 meV when stretched, so its dE/d ln V is −2.93 eV and its dE/dP is 167.3 meV per GPa."]}, "run_times": {"this_property": ["r²SCAN relaxation in a fixed cell, 9 runs (22 atoms, 5×5×5 k-mesh): from 14 s (2 steps) to 31 s (7 steps) on 16 vCPUs (AMD EPYC), summing to 3.4 min.", "r²SCAN single point with band energies, 3 runs (22 atoms, 30 k-points): from 10 s (bands at 43 k-points) to 13 s (bands at 42 k-points) on 16 vCPUs (AMD EPYC), summing to 34 s.", "Together these used 63 vCPU-minutes."]}}